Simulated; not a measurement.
{"formula": "Ti6MoPd", "space_group": "I4/mmm", "property": "Bader charges", "method": {"name": "r²SCAN, with Bader's analysis of the density", "program": "our DFT code", "known_error": "In our tests on over 100 crystals, our DFT code's and VASP's mean charges of an element differed by 0.01 e in the median, and by about 0.3 e at most, in perchlorates, where our DFT code's match a calculation with all the electrons."}, "notes": ["Sites are numbered by element in the order of the structure's list, and are given only where an element's atoms differ by 0.05 e or more.", "A Bader charge is not an oxidation state: in a salt it's usually smaller, and in an alloy it also counts how the atoms share the space.", "Our own script averages the atoms' charges, and gives any maximum of the density on a bond between two like atoms of a non-metal or metalloid to those atoms.", "Electrons between the atoms, as in an electride, count as an atom's unless the density has a maximum there.", "The remaining notes are on the crystal's structure and ground state.", "r²SCAN can give a metal moments that are too large, or that the real one lacks, and can choose the wrong order."], "values": {"mean_charges_e": {"Ti": 0.53, "Mo": -1.34, "Pd": -1.81}, "charges_of_unlike_sites_e": {"Ti1": 0.06, "Ti2": 0.76}, "mean_basin_volumes_Å3": {"Ti": 14.4, "Mo": 22.4, "Pd": 22.5}}, "structure": {"cell": {"a": 4.459, "c": 13.217}, "sites": [["Ti", "4e", 0, 0, 0.2451], ["Ti", "8g", 0, 0.5, 0.117], ["Mo", "2a", 0, 0, 0], ["Pd", "2b", 0, 0, 0.5]], "relaxed_in": "r²SCAN", "starting_structure": "a calculated one from the Alexandria database"}, "ground_state": {"method": "r²SCAN", "program": "our DFT code", "energy_above_hull_meV_per_atom": 56, "magnetic_order": "antiferromagnetic"}, "run_times": {"this_property": ["Our DFT code, r²SCAN single point with Bader charges (8 atoms, 800 k-points, spin-polarised): 6.0 min on 4 vCPUs (Intel Xeon)."]}}